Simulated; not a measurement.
{"formula": "Mg8RuZn2", "space_group": "C2/m", "property": "orbital make-up of the electronic states", "method": {"name": "r²SCAN, with Löwdin's projections of the states", "program": "our DFT code", "known_error": "In our tests on 61 crystals, our DFT code and VASP agreed within 0.05 eV on a centre and 1 point on a share nine times in ten, but another choice of orbitals often changes a share by 10 to 60% of itself, and typically moves a centre by 0.1 eV, or by 0.3 for an early metal's d and 0.7 for a metal's p."}, "notes": ["Our DFT code projects the states on free atoms' orbitals, made orthogonal by Löwdin's method, and our own script averages over energy, so counts and shares are approximate.", "A shell's centre is the mean energy of the middle 80% of its filled states, over all its element's atoms, and its marks are the means around their 10% and 90% points. Its count includes its share of the bonds, so a formally empty shell has one too.", "In our tests against measurement (in arXiv:1505.05245 and arXiv:2007.11150), r²SCAN put the d states of Zn and Cd 1.6 to 3.2 eV too high.", "Energies are from the Fermi level, and states are counted down to −12 eV, or −17 for Zn 3d. A shell may have gaps between its marks, so its centre is a mean and needn't be a level. Weight in a distant band can pull a mark far out, and the centre too.", "Densities of states are of both spins, and are converged to about 5%, except beside narrow peaks and in dips. Those at the Fermi level are averaged over about 0.1 eV, so beside a steep edge they take in its tail."], "caution": "Some of these results are doubtful; see the notes after them.", "structure": {"cell": {"a": 14.938, "b": 4.535, "c": 6.786, "beta": 113.89}, "sites": [["Mg", "4i", 0.1085, 0, 0.4295], ["Mg", "4i", 0.1624, 0, 0.9181], ["Mg", "4i", 0.3285, 0, 0.7724], ["Mg", "4i", 0.477, 0, 0.2196], ["Ru", "2a", 0, 0, 0], ["Zn", "4i", 0.3078, 0, 0.3301]], "relaxed_in": "r²SCAN", "starting_structure": "a calculated one from the Alexandria database"}, "values": {"filled_shells": {"Ru 4d": {"electrons_per_atom": 8.3, "centre_eV": -1.48, "lower_mark_eV": -2.6, "upper_mark_eV": -0.5}, "Zn 3d": {"electrons_per_atom": 10.0, "centre_eV": -7.55, "lower_mark_eV": -7.6, "upper_mark_eV": -7.5}}, "states_at_the_fermi_level_per_eV_per_atom": 0.44, "mean_states_per_eV_per_atom_in_ranges_from_the_fermi_level": {"−1.5 to 0 eV": 0.56, "−0.3 to 0 eV": 0.44, "0 to 0.3 eV": 0.39, "0 to 1.5 eV": 0.33}, "shares_at_the_fermi_level_percent": {"Ru 4d": 23, "the rest": 77}, "states_at_the_fermi_level_per_eV_per_atom_of_its_element": {"Ru 4d": 1.12, "Zn 3d": 0.004}}, "ground_state": {"method": "r²SCAN", "program": "our DFT code", "energy_above_hull_meV_per_atom": 74, "magnetic_order": "none"}, "notes_on_the_results": {"notes": ["Within 1.5 eV of the Fermi level the density of states, per eV and atom and averaged over about 0.1 eV, is highest (0.88) at the lower end of that range. Within 1.5 eV of the Fermi level it is lowest (0.27) at +1.00 eV.", "The rest of the states lies in shells that aren't named, such as most elements' outer s, or in no orbital, as between the atoms. At the Fermi level it is so large that the named shells are a poor description. Most metals' empty p shells aren't projected on, so their neighbours' counts and shares take in part of that weight."]}, "run_times": {"this_property": ["Our DFT code, r²SCAN single point with density of states (11 atoms, 384 k-points, 2,475-point k-mesh for the density of states): 52 s on 16 vCPUs (AMD EPYC)."]}}